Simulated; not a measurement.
{"formula": "RhPd2Pt9", "space_group": "P4/mmm", "property": "Bader charges", "method": {"name": "r²SCAN, with Bader's analysis of the density", "program": "our DFT code", "known_error": "In our tests on over 100 crystals, our DFT code's and VASP's mean charges of an element differed by 0.01 e in the median, and by about 0.3 e at most, in perchlorates, where our DFT code's match a calculation with all the electrons."}, "notes": ["A Bader charge is not an oxidation state: in a salt it's usually smaller, and in an alloy it also counts how the atoms share the space.", "Our own script averages the atoms' charges, and gives any maximum of the density on a bond between two like atoms of a non-metal or metalloid to those atoms.", "Electrons between the atoms, as in an electride, count as an atom's unless the density has a maximum there.", "The values leave out spin–orbit coupling.", "The remaining notes are on the crystal's structure and ground state.", "The magnetic orders were compared without spin–orbit coupling, which is strong on Rh, and can change which is lowest.", "r²SCAN can give a metal moments that are too large, or that the real one lacks, and can choose the wrong order."], "caution": "The crystal's structure or ground state is in some doubt; see the notes after the results.", "values": {"mean_charges_e": {"Rh": 0.33, "Pd": 0.18, "Pt": -0.08}, "mean_basin_volumes_Å3": {"Rh": 13.3, "Pd": 13.5, "Pt": 15.7}}, "structure": {"cell": {"a": 3.922, "c": 11.808}, "sites": [["Rh", "1a", 0, 0, 0], ["Pd", "2g", 0, 0, 0.3323], ["Pt", "1c", 0.5, 0.5, 0], ["Pt", "2e", 0, 0.5, 0.5], ["Pt", "2h", 0.5, 0.5, 0.3326], ["Pt", "4i", 0, 0.5, 0.1646]], "relaxed_in": "r²SCAN", "starting_structure": "a calculated one from the Alexandria database"}, "ground_state": {"method": "r²SCAN", "program": "our DFT code", "energy_above_hull_meV_per_atom": 4, "magnetic_order": "antiferromagnetic", "kind_of_order_is_decided_in_this_method": false}, "notes_on_the_results": {"notes": ["The remaining notes are on the crystal's structure and ground state.", "The magnetic order is undecided, since the lowest states are too close to rank with confidence.", "Spin–orbit coupling takes the ground state's largest spin moment from 1.15 to 0.76 μB."]}, "run_times": {"this_property": ["Our DFT code, r²SCAN single point with Bader charges (24 atoms, 324 k-points, spin-polarised): 67 s on 16 vCPUs (AMD EPYC)."]}}